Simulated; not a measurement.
{"step": "Ti(N(CH3)2)2(NH)* + H* → Ti(N(CH3)2)(NH)* + HN(CH3)2*", "face": "TiN(100)", "about": "Part of a network of reactions for the thermal atomic layer deposition of TiN on itself. The slab was cut from the crystal at rev-vdW-DF2's lattice (a = 4.230 Å), and is 6.4 Å thick, with its lowest 50% of atoms held and N and Ti outermost. In rev-vdW-DF2 it had the lowest surface energy of 6 endings with the film's own formula, of 6 low-index faces that aren't polar, each in its smallest cell. In rev-vdW-DF2's tests of this slab with Cl, CO and an adatom, a finer k-mesh than the energies' moved an energy of adsorption by up to 0.03 eV (1.4%), a wider cell (where the site was the same) by 0.010 eV (0.5%), and more held layers by 0.12 eV (6.2%), where the percentages are of those energies' mean size. Its low work function can bring the program's warning of density in the vacuum, but 7.5 Å more vacuum moved the energies of NH₃, NH₂ and Br by under 0.001 eV (0.1% of their binding). Vibrations are taken on a rigid slab, so by the reduced mass the stretch of a bond to one of its N, other than H's, can be a quarter or more too low.", "method": "Plane-wave PAW DFT in our DFT code. rev-vdW-DF2 made the structures and vibrations, from starts that learned potentials proposed, and r²SCAN+rVV10, optB88-vdW and RPBE are single points on those structures. optB88-vdW is close kin to rev-vdW-DF2, so their agreement shows little, and RPBE has no dispersion, so it binds large fragments too weakly. A star marks what is adsorbed. Each fragment is alone in its cell on a clean face, where a film that grows is crowded and rough. Energies are electronic, with no zero-point energy unless they say so. The slab is Ti48N48, with its lowest 48 atoms held, in a cell of 1.07 nm² by 25 Å, with a dipole correction. Its k-mesh is 2×2 shifted for structures and 3×3 for energies, which are extrapolated from a Gaussian smearing of 0.2 eV. Each energy had a search for lower electronic states. rev-vdW-DF2's also tested for a magnet, and the other methods have spin only where it found one. Wavenumbers are with the slab held still, so by the reduced mass the stretch of a bond to one of its atoms is too low, by up to about half where that atom is much the lighter. Reactants and products are each at their lowest found, and apart, from runs that aren't among those timed here. Atoms count as bonded within 1.22 times the sum of their covalent radii plus 0.1 Å, and hollows of different stacking aren't told apart.", "search": "The learned potential PET-MAD began 18 scans and 40 guesses with the bonds half made, and refined the lowest. Another learned potential climbed from 32 copies of the lowest tops. DFT tried 3 of the lowest paths, and a lower one may exist. Moves between sites and conformers are taken to be faster than the step. One calculator jumped between all these structures, which is the likely cause of any warning on its trajectory's energy.", "known_errors": ["Against 15 barriers of small molecules on Ru, Rh, Ir and NiAl, derived from measurements (three are those of functionals that match molecular beams, one of them RPBE), the mean absolute error was 0.41 eV (46% of the mean size) in rev-vdW-DF2, 0.50 (55%) in r²SCAN+rVV10, 0.35 (39%) in optB88-vdW and 0.16 (18%) in RPBE. On average rev-vdW-DF2 put the 7 from the gas 0.56 eV (77%) too low, the 5 splittings on the surface 0.29 eV (31%) too low and the 3 recombinations 0.28 eV (22%) too high. In rev-vdW-DF2, 29 differences between them of over 0.2 eV (0.87 on average) were 58% off, and 86% had the right sign. So rev-vdW-DF2 missed our pass mark (0.2 eV and 25%, with differences under 50% off and 85% right in sign). RPBE met it. Trends between faces are barely tested. No measured case had a halogen, a precursor or a large ligand, or was on Mo or a silicide.", "In all 26 whole reactions that were checked against tabulated enthalpies (of metal halides, carbonyls and RuO₄), all four methods put the way from the gaseous precursor to the film too far uphill, by a mean 1.6 to 1.9 eV a molecule (47% to 57% of the mean size). Their spread doesn't show this error, and how it's shared among the steps is unknown.", "A random 162 steps were searched again on PET-MAD alone, about three times as hard and from another seed. In rev-vdW-DF2 its top was over 0.1 eV lower (about 14% of a typical barrier) in 24, and that much higher in 11. Only 10 of the lower ones were converged saddles that lead to the products, and those were at most 0.5 eV lower.", "As a test of the program alone, VASP made r²SCAN+rVV10 single points on the same structures for 1099 steps of smaller fragments without spin. Its barriers differed from our DFT code's by a mean 0.004 eV (0.6% of their mean size), and by at most 0.03."], "outcome": "The top is a saddle that was converged on DFT's forces, with a negative curvature along its mode. DFT relaxations from its two sides gave the structures before and after it. Those could stop at 0.05 eV/Å, so either may be a shelf and no true minimum. It's the highest point of a path of several stages, not all of which DFT followed.", "top_above_the_reactants_eV": {"rev-vdW-DF2": 1.51, "r²SCAN+rVV10": 1.66, "optB88-vdW": 1.59, "RPBE": 1.18, "range": "0.48 eV, 32% of their mean size (0.15 eV without RPBE)"}, "reaction_energy_eV": {"rev-vdW-DF2": 0.64, "r²SCAN+rVV10": 0.78, "optB88-vdW": 0.72, "RPBE": 0.51, "range": "0.27 eV, 41% of their mean size (0.14 eV without RPBE)", "signs": "agree"}, "rates": {"about": "By transition-state theory, at kT/h over the highest in free energy of the top and the two sides, with no tunnelling, diffusion or count of equivalent paths. Where two fragments meet, a constant is per site, and is to be multiplied by both coverages. The adsorbate's atoms vibrate harmonically on a rigid slab, with imaginary modes and those under 50 cm⁻¹ raised to that, which understates the entropy of what is loosely bound.", "°C": [200, 300, 400], "forward": {"rev-vdW-DF2_zero_point_change_to_the_top_eV": 0.14, "rev-vdW-DF2_prefactor_over_the_top_at_300_°C_per_s": "8.8e+13", "log10_rate_constant_per_s": {"rev-vdW-DF2": [-3.7, -0.6, 1.6], "r²SCAN+rVV10": [-5.3, -1.9, 0.5], "optB88-vdW": [-4.6, -1.3, 1.0], "RPBE": [-0.2, 2.3, 4.0], "range": [5.1, 4.2, 3.5], "range_without_RPBE": [1.6, 1.3, 1.1]}}, "backward": {"rev-vdW-DF2_zero_point_change_to_the_top_eV": -0.07, "rev-vdW-DF2_prefactor_over_the_top_at_300_°C_per_s": "1.7e+13", "log10_rate_constant_per_s": {"rev-vdW-DF2": [4.6, 6.2, 7.3], "r²SCAN+rVV10": [4.6, 6.1, 7.2], "optB88-vdW": [4.6, 6.2, 7.3], "RPBE": [6.7, 7.9, 8.8], "range": [2.1, 1.8, 1.6], "range_without_RPBE": [0.0, 0.1, 0.1]}}}, "in_rev-vdW-DF2": {"apart": {"Ti(N(CH3)2)2(NH)*": "Ti to 1 N and 4 Ti; N to 1 Ti (×3)", "H*": "H to 1 Ti", "Ti(N(CH3)2)(NH)*": "Ti to 1 N and 4 Ti; N to 1 Ti (×2)", "HN(CH3)2*": "N to 1 Ti"}, "along_the_path": {"before": {"eV_against_the_top_on_the_structures_mesh": -1.03, "parting_Ti1–N15_Å": 2.25, "forming_N15–H22_Å": 1.04, "bonded": "Ti to 1 N and 4 Ti; N to 1 Ti (×2)"}, "top": {"eV_against_the_top_on_the_structures_mesh": 0.0, "parting_Ti1–N15_Å": 4.09, "forming_N15–H22_Å": 1.03, "bonded": "Ti to 1 N and 4 Ti; N to 1 Ti (×2)"}, "after": {"eV_against_the_top_on_the_structures_mesh": -0.72, "parting_Ti1–N15_Å": 5.17, "forming_N15–H22_Å": 1.03, "bonded": "Ti to 1 N and 4 Ti; N to 1 Ti (×3)"}}, "at_the_top": {"bonds_to_the_slab_Å": {"Ti1–N(s)": [1.95], "Ti1–Ti(s)": [2.8, 2.81, 3.22, 3.29], "N6–Ti(s)": [2.33], "N20–Ti(s)": [2.12]}, "own_bonds_Å": {"Ti1–N6": 2.02, "C2–N6": 1.46, "N6–C7": 1.46, "C11–N15": 1.46, "N15–C16": 1.46, "Ti1–N20": 1.81}, "bader_charge_e": -0.21, "bader_charges_e": {"Ti1": 1.46, "C2": 0.31, "N6": -1.16, "C7": 0.31, "C11": 0.33, "N15": -0.97, "C16": 0.33, "N20": -1.33}, "work_function_eV": {"clean": 3.17, "with_it": 2.83}, "d_band_centre_of_the_bonded_atoms_when_clean_eV": 0.79, "moment_of_the_cell_μB": 0.89, "largest_move_of_a_slab_atom_Å": 0.21, "wavenumbers_cm-1": "110i 52 63 77 81 91 97 113 122 148 166 181 230 232 246 263 267 277 283 301 342 381 388 481 516 745 787 908 921 996 1028 1056 1060 1104 1115 1134 1146 1209 1223 1368 1384 1389 1401 1406 1413 1421 1430 1433 1438 1448 1450 1456 2775 2834 2847 2852 2883 2891 2934 2942 2966 2980 2989 3014 3337 3432", "structure_Å": "Ti1 0.00 0.00 2.00; C2 2.66 -0.96 2.86; H3 2.69 -0.90 3.97; H4 2.16 -1.90 2.57; H5 3.72 -1.03 2.52; N6 1.99 0.20 2.28; C7 2.59 1.42 2.81; H8 3.66 1.49 2.54; H9 2.53 1.45 3.92; H10 2.06 2.30 2.42; C11 -3.80 -0.59 3.45; H12 -4.44 0.05 2.82; H13 -4.30 -0.70 4.44; H14 -2.85 -0.06 3.60; N15 -3.56 -1.86 2.78; C16 -2.78 -2.80 3.59; H17 -3.21 -2.97 4.60; H18 -2.71 -3.76 3.07; H19 -1.76 -2.40 3.71; N20 -0.76 1.63 2.15; H21 -1.28 2.32 2.70; H22 -4.47 -2.28 2.55; Ti(s) 0.15 -2.42 -0.12; Ti(s) -0.71 1.88 0.05; Ti(s) 1.91 0.17 -0.05; Ti(s) -2.42 -0.72 -0.10; N(s) -0.25 -0.27 0.08"}}, "run_times": ["a search for a fragment's poses with the learned potential PET-MAD (117 atoms): 815 s on 16 vCPUs (AMD EPYC).", "a search for a step's saddles with the learned potential PET-MAD (118 atoms): 1,905 s on 16 vCPUs (AMD EPYC).", "rev-vdW-DF2 search for a saddle and its ends in our DFT code, with the learned potential PET-MAD choosing the steps (118 atoms): 2,243 s on 16 vCPUs (AMD EPYC).", "rev-vdW-DF2 relaxation of a slab in our DFT code (96 atoms): 72 s on 16 vCPUs (Intel Xeon).", "rev-vdW-DF2 single point on a slab in our DFT code, with a search for lower electronic states, 2 runs (96 atoms): 53 to 339 s each on 16 vCPUs (AMD EPYC, Intel Xeon).", "r²SCAN+rVV10 single point on a slab in our DFT code, with a search for lower electronic states (96 atoms): 141 s on 16 vCPUs (AMD EPYC).", "optB88-vdW single point on a slab in our DFT code, with a search for lower electronic states (96 atoms): 53 s on 16 vCPUs (AMD EPYC).", "RPBE single point on a slab in our DFT code, with a search for lower electronic states (96 atoms): 125 s on 16 vCPUs (Intel Xeon).", "searches for saddles and their ends with a learned potential, and not DFT (118 atoms): 27 s on one shared H100.", "rev-vdW-DF2 single point on a slab in our DFT code, with a search for lower electronic states (118 atoms): 596 s on 32 vCPUs (Intel Xeon).", "r²SCAN+rVV10 single point on a slab in our DFT code, with a search for lower electronic states (118 atoms): 630 s on 32 vCPUs (Intel Xeon).", "optB88-vdW single point on a slab in our DFT code, with a search for lower electronic states (118 atoms): 1,348 s on 32 vCPUs (Intel Xeon).", "RPBE single point on a slab in our DFT code, with a search for lower electronic states (118 atoms): 317 s on 32 vCPUs (Intel Xeon).", "rev-vdW-DF2 force constants of an adsorbate by finite differences in our DFT code, 4 runs (118 atoms): 1,194 to 2,497 s each on 16 vCPUs (Intel Xeon)."]}